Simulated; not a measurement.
{"formula": "MgZn3W4O16", "space_group": "P2", "property": "spin–orbit splittings at the band edges", "method": {"name": "r²SCAN with spin–orbit coupling", "program": "dft", "known_error": "In our tests on 11 semiconductors with no atom heavier than tellurium, r²SCAN's split-off energies were typically 5% under the measured ones (in Carrier and Wei, arXiv:cond-mat/0403409), while its gaps are usually too narrow, and its spin splittings have had only one test against measurement (Sakano et al., arXiv:1205.3005)."}, "notes": ["The bands, and so the gap, were made self-consistent with spin–orbit coupling, with no atom moved.", "Coordinates of k are in the reciprocal axes of the conventional cell.", "The remaining notes are on the crystal's structure and ground state.", "In a wide-gap oxide of Ti, V, Nb, Ta, Mo or W, the gap in r²SCAN is typically 0 to 15% below the measured edge of absorption, by our tests."], "structure": {"cell": {"a": 6.757, "b": 5.714, "c": 6.815, "beta": 92.84}, "sites": [["Mg", "1a", 0, 0.0008, 0], ["Zn", "1d", 0.5, 0.0108, 0.5], ["Zn", "2e", 0.2513, 0.6512, 0.7499], ["W", "1b", 0, 0.1482, 0.5], ["W", "1c", 0.5, 0.1477, 0], ["W", "2e", 0.2488, 0.5138, 0.2502], ["O", "2e", 0.0456, 0.7092, 0.1969], ["O", "2e", 0.0491, 0.2247, 0.2353], ["O", "2e", 0.2012, 0.4382, 0.5156], ["O", "2e", 0.2047, 0.9552, 0.5519], ["O", "2e", 0.2957, 0.9554, 0.9484], ["O", "2e", 0.2981, 0.4375, 0.985], ["O", "2e", 0.4517, 0.2255, 0.2651], ["O", "2e", 0.4536, 0.7066, 0.3018]], "relaxed_in": "r²SCAN", "starting_structure": "a guess, made by putting other elements into another crystal's structure, and relaxing or resizing it with learned potentials"}, "values": {"r²SCAN_gap_without_the_coupling_eV": 3.41, "r²SCAN_gap_with_the_coupling_eV": 3.4, "valence_top_at": "zone-boundary point k = (0, 0, 0.5)", "conduction_bottom_at": "zone-boundary point k = (0, 0.5, 0)", "valence_spin_splitting_meV": 0, "valence_spin_splitting_coefficient_α_eV_Å": "under 0.05", "conduction_spin_splitting_meV": 0, "conduction_spin_splitting_coefficient_α_eV_Å": "under 0.05"}, "ground_state": {"method": "r²SCAN", "program": "dft", "energy_above_hull_meV_per_atom": 0, "magnetic_order": "none"}, "notes_on_the_results": {"notes": ["Without the coupling, neither edge is a threefold level that lies clear of the other bands, so no split-off energy is given.", "Spins at the valence edge: the band's two branches lie within 1 meV of each other. Near the zone-boundary point k = (0, 0, 0.5) they have no splitting that is linear in k, or one with a coefficient under 0.05 eV Å. The fit gives about 0.008, which is too small to be resolved here.", "Spins at the conduction edge: the band's two branches lie within 1 meV of each other. Near the zone-boundary point k = (0, 0.5, 0) they have no splitting that is linear in k, or one with a coefficient under 0.05 eV Å. The fit gives about 0.040, which is too small to be resolved here."]}, "run_times": {"this_property": ["r²SCAN+SOC single point with band energies (24 atoms, 36 k-points, with a search for the band edges over many further k-points): 1.8 min on 16 vCPUs (AMD EPYC)."]}}